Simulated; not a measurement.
{"formula": "CaIn2F8", "space_group": "C2/m", "property": "band gap", "method": {"name": "HSE06, without phonons or spin–orbit coupling, but for the values that name the coupling", "program": "dft"}, "notes": ["HSE06's band edges were sought on its k-mesh, at points where the ground state's bands lie at or near their edges, and where its own levels pointed to a narrower gap. So a place that symmetry doesn't fix is usually taken from those bands, and is only rough.", "Coordinates of k are in the reciprocal axes of the conventional cell."], "structure": {"cell": {"a": 8.886, "b": 6.689, "c": 5.512, "beta": 103.21}, "sites": [["Ca", "2a", 0, 0, 0], ["In", "4i", 0.3192, 0, 0.5561], ["F", "4i", 0.1883, 0, 0.811], ["F", "4i", 0.438, 0, 0.2683], ["F", "8j", 0.1433, 0.1921, 0.3206]], "relaxed_in": "r²SCAN", "starting_structure": "a calculated one from the Alexandria database"}, "values": {"band_gap_eV": 6.9, "gap_type": "indirect, but nearly direct", "valence_top_at": "near k = (0, 0.33, 0.25)", "conduction_bottom_at": "Γ", "least_direct_gap_eV": 6.91, "least_direct_gap_at": "Γ", "band_gap_with_spin_orbit_eV": 6.9}, "ground_state": {"method": "r²SCAN", "program": "dft", "energy_above_hull_meV_per_atom": 33, "band_gap_eV": 5.46, "magnetic_order": "none"}, "notes_on_the_results": {"notes": ["Spin–orbit coupling doesn't change the gap in r²SCAN on this structure, and so is taken not to change HSE06's."], "on_the_method": {"known_error": "In our tests on 19 halides to which it gave over 6 eV, HSE06 was 2 eV narrower than the measured gap on average."}}, "run_times": {"this_property": ["HSE06 single point with band energies (11 atoms, 36 k-points, bands at 4 k-points): 9 s on 16 vCPUs (AMD EPYC).", "r²SCAN+SOC single point with band energies (11 atoms, 60 k-points, with a search for the band edges over many further k-points): 8 s on 16 vCPUs (AMD EPYC).", "Together these used 4.5 vCPU-minutes.", "Of these, the runs added for a study of the band edges with spin–orbit coupling (methods run: r²SCAN+SOC) used 2.1 vCPU-minutes.", "A calculation may also rest on runs that weren't added for it."]}}